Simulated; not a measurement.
{"formula": "Y8GeSi3Te4", "space_group": "R-3m", "property": "optical response and colour of a metal", "method": {"name": "r²SCAN+rVV10", "program": "dft", "known_error": "In our tests on 21 metals, its reflectance near 633 nm missed the measured one by 4 percentage points in the median, but by 19 to 28 in copper, TiN and AuAl₂, and in an earlier test by 38 in VN."}, "notes": ["The spectrum is that of independent particles, without local fields or spin–orbit coupling. The free electrons' damping isn't calculated, but taken as 0.1 eV. The transitions between bands are smeared by 0.1 eV, and their lifetimes, which would smooth peaks and dips, are left out.", "A reflectance is a flat surface's at normal incidence, and the colour is that of its mirror reflection in daylight. They and ε are means over polarisations. The film is free-standing and has that mean ε, and the sunlight is AM1.5G. The sphere is far smaller than the wavelength, and a value for a range is a mean over photon energy.", "The lowest plasmon is taken as the first energy at which ε₁ rises through zero with an ε₂ under 2, or under 5 if that zero is sharp. The strongest peak of energy loss can lie far higher. Over 8 eV ε₁ often grazes zero, so the plasmon can be many eV wide, and another zero could have counted. Its energy hasn't been tested against measurement."], "structure": {"cell": {"a": 8.439, "c": 21.252}, "sites": [["Y", "6c", 0, 0, 0.2604], ["Y", "18h", 0.1664, 0.8336, 0.5937], ["Ge", "3a", 0, 0, 0], ["Si", "9e", 0.5, 0, 0], ["Te", "3b", 0, 0, 0.5], ["Te", "9d", 0.5, 0, 0.5]], "relaxed_in": "r²SCAN+rVV10", "starting_structure": "a calculated one from the Alexandria database"}, "values": {"unscreened_plasma_energy_of_free_electrons_eV": 1.87, "least_unscreened_plasma_energy_over_polarisations_eV": 1.7, "polarisation_of_plasmon_and_onset": "across c", "lowest_plasmon_eV": 15.26, "interband_onset_eV": null, "reflectance_percent": {"450 nm": 33, "550 nm": 35, "633 nm": 39, "650 nm": 39}, "permittivity_at_633_nm": {"ε1": 5.7, "ε2": 11}, "interband_ε2": {"0.5 eV": 9.9, "0.75 eV": 11, "1 eV": 13, "1.25 eV": 14, "1.5 eV": 14, "2 eV": 11, "3 eV": 8.8, "5 eV": 10}, "colour_CIELAB": {"L*": 66, "a*": 2, "b*": 3, "C*": 4}, "sunlight_absorbed_by_an_opaque_piece_percent": 61, "daylight_through_a_10_nm_film_percent": 41, "width_of_hyperbolic_range_eV": 0.0, "absorption_of_a_small_sphere_in_water_um2_per_um3": {"400 to 700 nm": 15, "700 to 1350 nm": 5.6}, "mean_interband_ε2_from_800_to_2500_nm": 13}, "ground_state": {"method": "r²SCAN+rVV10", "program": "dft", "energy_above_hull_meV_per_atom": 13, "magnetic_order": "none"}, "notes_on_the_results": {"notes": ["The free electrons' plasma energy is 1.87 eV (2.0 across c and 1.7 along c). The plasmon is given for light polarised across c, where the crystal conducts best. That polarisation's ε₁ first rises through zero at 0.36 eV, but with an ε₂ of 16 that is too damped to count as a plasmon. The lowest zero that is sharp, or has little loss, is the plasmon at 15.26 eV.", "Up to 8 eV, the mean ε₂ of the transitions between bands has local peaks of 15 at 1.4 eV and 10 at 5.0 eV. For light polarised across c, the ε₂ of the transitions between bands is already over 1 at 0.3 eV, the lowest energy that is looked at, so no onset is given. A clear window, in which it stays under 1 just above the plasmon, is looked for only where the plasmon lies under 5 eV.", "The absorption of a small sphere of it in water has no strong, clear peak between 0.5 and 5 eV, but rises to 40 μm² per μm³ by 5 eV. The sphere's plasmon needs ε₁ near −3.5 and a small ε₂.", "From 5.41 eV to 6.39 eV, ε₁ is negative for one polarisation and positive for another. But to count as hyperbolic it has to be larger in size than ε₂ in both, and no such range is 0.05 eV wide. Within that stretch it comes nearest at 6.16 eV, where ε is −1.4 + 6.9i across c and 0.40 + 6.9i along c."]}, "run_times": {"this_property": ["r²SCAN+rVV10 single point with independent-particle optics (16 atoms, 5×5×5 k-mesh, 249 bands, k·p interpolation between the k-points): 57 s on 16 vCPUs (AMD EPYC)."]}}